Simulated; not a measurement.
{"formula": "Tl2Cu3(AsF6)F6", "space_group": "R-3m", "property": "plasma frequency and Fermi velocity", "method": {"name": "r²SCAN+U+rVV10 (U = 3 eV on Cu)", "program": "The DFT code and BoltzTraP2 26.3.1", "known_error": "In our tests on 28 metals, its plasma frequencies missed the measured ones by 13% in the median and were mostly too high, most of all in the magnets Fe and FeSn, at 1.7 and 2.6 times the measured."}, "notes": ["BoltzTraP2 interpolated the bands from 264 irreducible k-points. The sums over the Fermi surface are at 300 K, without spin–orbit coupling. The plasma frequency is Drude's, unscreened. All electrons are taken to have one mean free path λ, which isn't calculated. Correlations that make electrons heavier are left out.", "These figures depend on the U, and this method can leave a real Mott insulator metallic.", "These are the figures of the magnetic order that is given, and can change much with that order.", "The remaining notes are on the crystal's structure and ground state.", "r²SCAN+U+rVV10 can choose the wrong magnetic order, or give one to a crystal that really has none."], "caution": "Some of these results are doubtful; see the notes after them.", "values": {"plasma_frequency_eV": 0.53, "rms_fermi_velocity_1e5_m_per_s": 0.62, "resistivity_times_mean_free_path_1e-16_ohm_m2": 123, "lowest_plasma_frequency_eV": 0.06, "highest_plasma_frequency_eV": 0.65, "resistivity_times_mean_free_path_along_best_axis_1e-16_ohm_m2": 82.5, "resistivity_times_mean_free_path_along_worst_axis_1e-16_ohm_m2": null, "spin_polarisation_of_current_percent": -100}, "structure": {"cell": {"a": 6.865, "c": 20.522}, "sites": [["Tl", "6c", 0, 0, 0.4068], ["Cu", "9d", 0.5, 0, 0.5], ["As", "3a", 0, 0, 0], ["F", "18h", 0.1199, 0.8801, 0.9513], ["F", "18h", 0.1378, 0.8622, 0.1975]], "relaxed_in": "r²SCAN+U+rVV10 (U = 3 eV on Cu)", "starting_structure": "a calculated one from the Alexandria database"}, "ground_state": {"method": "r²SCAN+U+rVV10", "program": "dft", "energy_above_hull_meV_per_atom": 84, "magnetic_order": "ferromagnetic", "kind_of_order_is_decided_in_this_method": false}, "notes_on_the_results": {"notes": ["The plasma frequency is 0.65 eV in the ab plane and 0.06 along c, with a root mean square of 0.53.", "The resistivity times λ is 82.5 × 10⁻¹⁶ Ω m² in the ab plane and 6000 along c, with a harmonic mean of 123. A product of over 999 isn't given as a value, since it is only rough, and the k-mesh's noise can make it far too low.", "The mean plasma frequency is 0.00 eV for the majority spin and 0.53 eV for the minority spin, which add in squares. In these sums the two spins have 0.00 and 0.44 states per eV and atom. With one relaxation time, the current's spin polarisation is 100%, in favour of the minority spin.", "A plasma frequency under 0.2 eV may be mostly the k-mesh's noise.", "The remaining notes are on the crystal's structure and ground state.", "The magnetic order is undecided, since the lowest states are too close to rank with confidence.", "The ground state's Fermi level lies less than 0.1 eV above a gap of about 1.9 eV, with 1 electron between them for every 18 atoms, and about 0.8 eV below a gap of about 0.5 eV, with 2 holes between them for every 18 atoms.", "The crystal comes out as a metal with its U, which suits insulators: a U favours moments, and an order of charges or orbitals that would open a gap can be missed."]}, "run_times": {"this_property": ["r²SCAN+U+rVV10 single point with band energies, 5 runs (18 atoms, 400 k-points, spin-polarised): from 30 s (bands at 94 k-points) to 70 s (bands at 320 k-points) on 16 vCPUs (Intel Xeon), summing to 4.5 min.", "BoltzTraP2, band interpolation and Boltzmann transport, 3 runs (18 atoms, 3 bands): from 2 s (40 irreducible k-points) to 2 s (264 irreducible k-points) on 4 vCPUs (Intel Xeon), summing to 6 s.", "Together these used 73 vCPU-minutes."]}}